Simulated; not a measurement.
{"material": "V(110) on Ti-ended Ti₂SnC(0001) (211 MAX structure)", "family": "metal films on conducting carbides and nitrides", "design": {"metal": "V(110)", "substrate": "Ti2SnC(0001):Ti"}, "interface": "V(110) on Ti-ended Ti₂SnC(0001) (211 MAX structure)", "metal_structure": "bcc", "model": "A clean film on a clean face, at 0 K. It is strained to a common cell with at least six of its atoms to a layer, and never to a smaller one or a multiple of that, even where the two lattices match, so it usually meets the face at many different sites. The work of adhesion is the work to part them, or twice the metal's surface energy if that is less. The contact angle follows from it by the Young–Dupré equation.", "method": "r²SCAN+rVV10 with PAW at 450 eV, in the DFT code. The learned potential PET-MAD searched for the face's reconstruction and the film's placing, and DFT relaxed the lowest that it found, with the ceramic's lower half held and the film's outer layers rigid. There is no dipole correction. Each material's crystal and surface energy, and an insulator's band edges, were calculated once beforehand, and aren't among this design's timed runs.", "check_against_measurements": {"summary": "The work of adhesion was compared with published wetting, mostly read at second hand (Samsonov 1980, Xiao 1996, Nicholas 1998, Frage 2002, and others). Nearly all is of liquid drops, whose works were divided by 0.78, the median ratio of the liquids' measured tensions to the calculated surface energies. Only six pairs on these crystals were scored, too few for a verdict. Changes between Ag, Cu, Co and Ni on TiN were 0.89 J/m² off, against 1.68 for predicting none. The one change of substrate was 2.7 J/m² off, against a single doubtful angle for Co on ZrN, so the least change is supported only for a change of metal. On TiN and TiC, Ag, Cu, Co and Sn came out 0.5 to 1.2 J/m² too high. Pairs that reacted in the laboratory or were disputed were left out, though some are allowed here, such as Co on TiC. The angle was not scored, and the height is unchecked. Those six are all on the rock salt structure. Two that were found later, Cu on Mo₂C and Ag on Ti₂SnC, were missed by 0.1 and 0.2 J/m². The second was calculated to wet fully, so its value is just twice silver's surface energy. The other structures are unchecked, as are films of Sb, Bi and compounds.", "properties": {"work of adhesion": {"bar": "missed, with an error in a change of 1.30 J/m² where at most 0.45 was allowed, on 4 independent changes where 8 were needed", "least_change_taken_as_resolved": "1.5 J/m²"}}}, "warnings": ["This face's ending names its highest atoms, or an ionic crystal's highest cation, which needn't make up its whole outer plane."], "work_of_adhesion_J_per_m2": 4.5, "work_to_part_J_per_m2": 4.5, "work_to_part_before_sides_relax_J_per_m2": 4.69, "work_to_part_by_PET_MAD_J_per_m2": 4.2, "given_back_as_sides_relax_J_per_m2": {"film": 0.14, "ceramic": 0.06}, "contact_angle_degrees": 57, "metal_surface_energy_J_per_m2": 2.92, "ceramic_surface_energy_mean_of_both_faces_J_per_m2": 2.21, "first_layer_above_highest_ceramic_atom_angstrom": 2.41, "first_layer_to_nearest_ceramic_atom": {"V–Ti": {"least_angstrom": 2.59, "mean_angstrom": 2.74, "film_atoms": 11, "film_atoms_near_the_least": 11, "near_means_within_angstrom": 0.35}, "V–C": {"least_angstrom": 3.54, "mean_angstrom": 3.74, "film_atoms": 11, "film_atoms_near_the_least": 9, "near_means_within_angstrom": 0.35}, "V–Sn": {"least_angstrom": 7.09, "mean_angstrom": 7.11, "film_atoms": 11, "film_atoms_near_the_least": 11, "near_means_within_angstrom": 0.35}}, "in_the_top_angstrom_of_a_cell_of_the_bare_face": "1 Ti", "area_angstrom2": 69.0, "film_principal_strains": [0.0336, -0.0307], "angle_as_laid_between_film_shortest_in_plane_bond_and_face_shortest_repeat_degrees": 10.9, "k_mesh": [4, 3, 1], "crystals": ["Ti₂SnC is indexed in P63/mmc, with a = 3.156 Å, c = 13.692 Å, as DFT relaxed it. It started from the Materials Project's entry mp-3871, which PET-MAD relaxed first."], "structure_relaxed_by_PET_MAD": {"cell_angstrom": [[6.312, 0.0, 0.0], [0.0, 10.933, 0.0], [0.0, 0.0, 31.471]], "elements": ["Ti", "Ti", "Ti", "Ti", "Ti", "Ti", "Ti", "Ti", "C", "C", "C", "C", "C", "C", "C", "C", "Ti", "Ti", "Ti", "Ti", "Ti", "Ti", "Ti", "Ti", "Sn", "Sn", "Sn", "Sn", "Sn", "Sn", "Sn", "Sn", "Ti", "Ti", "Ti", "Ti", "Ti", "Ti", "Ti", "Ti", "C", "C", "C", "C", "C", "C", "C", "C", "Ti", "Ti", "Ti", "Ti", "Ti", "Ti", "Ti", "Ti", "Sn", "Sn", "Sn", "Sn", "Sn", "Sn", "Sn", "Sn", "V", "V", "V", "V", "V", "V", "V", "V", "V", "V", "V", "V", "V", "V", "V", "V", "V", "V", "V", "V", "V", "V", "V", "V", "V", "V", "V", "V", "V", "V", "V", "V", "V", "V", "V", "V", "V", "V", "V", "V", "V", "V", "V", "V"], "positions_angstrom": [[0.046, 3.64, 17.151], [1.568, 6.355, 17.153], [0.002, 9.064, 17.154], [1.593, 0.916, 17.173], [3.154, 3.696, 17.15], [4.732, 6.368, 17.133], [3.135, 9.137, 17.152], [4.748, 0.956, 17.161], [0.005, 5.46, 15.985], [1.581, 8.189, 16.012], [0.005, -0.008, 16.028], [1.598, 2.733, 15.993], [3.158, 5.476, 15.981], [4.722, 8.202, 16.009], [3.168, 0.015, 16.009], [4.745, 2.751, 16.011], [1.583, 4.558, 14.891], [3.154, 7.3, 14.902], [1.578, 10.025, 14.92], [3.169, 1.83, 14.91], [4.746, 4.554, 14.895], [-0.001, 7.292, 14.907], [4.744, 10.026, 14.921], [0.01, 1.815, 14.918], [0.005, 3.635, 12.554], [1.58, 6.376, 12.552], [0.004, 9.109, 12.558], [1.584, 0.905, 12.562], [3.162, 3.638, 12.551], [4.737, 6.376, 12.553], [3.16, 9.111, 12.558], [4.741, 0.905, 12.559], [1.578, 4.556, 10.214], [3.156, 7.289, 10.214], [1.578, 10.022, 10.214], [3.156, 1.822, 10.214], [4.734, 4.556, 10.214], [0.0, 7.289, 10.214], [4.734, 10.022, 10.214], [0.0, 1.822, 10.214], [6.312, 5.467, 9.098], [1.578, 8.2, 9.098], [6.312, 0.0, 9.098], [1.578, 2.733, 9.098], [3.156, 5.467, 9.098], [4.734, 8.2, 9.098], [3.156, 0.0, 9.098], [4.734, 2.733, 9.098], [0.0, 3.644, 7.999], [1.578, 6.378, 7.999], [0.0, 9.111, 7.999], [1.578, 0.911, 7.999], [3.156, 3.644, 7.999], [4.734, 6.378, 7.999], [3.156, 9.111, 7.999], [4.734, 0.911, 7.999], [1.583, 4.552, 5.5], [3.161, 7.286, 5.5], [1.583, 10.019, 5.5], [3.161, 1.819, 5.5], [4.739, 4.552, 5.5], [0.005, 7.286, 5.5], [4.739, 10.019, 5.5], [0.005, 1.819, 5.5], [0.328, 1.744, 19.541], [2.682, 2.528, 19.566], [1.121, 4.63, 19.542], [4.964, 3.683, 19.538], [3.426, 5.672, 19.545], [1.814, 7.768, 19.564], [5.891, 6.634, 19.563], [4.202, 8.516, 19.581], [2.254, 10.555, 19.572], [6.346, 9.829, 19.663], [4.42, 0.579, 19.716], [0.236, 0.175, 21.7], [2.498, 1.21, 21.697], [0.77, 3.19, 21.681], [4.798, 2.179, 21.71], [3.097, 4.156, 21.68], [1.426, 6.142, 21.679], [5.415, 5.155, 21.68], [3.745, 7.124, 21.684], [2.01, 9.104, 21.697], [6.034, 8.129, 21.713], [4.272, 10.121, 21.723], [0.535, 1.675, 23.866], [2.83, 2.669, 23.866], [1.109, 4.657, 23.866], [5.126, 3.663, 23.866], [3.404, 5.651, 23.866], [1.683, 7.639, 23.866], [5.7, 6.645, 23.866], [3.978, 8.632, 23.866], [2.257, 10.62, 23.866], [6.274, 9.626, 23.866], [4.552, 0.681, 23.866], [0.248, 0.184, 25.971], [2.544, 1.178, 25.971], [0.822, 3.166, 25.971], [4.839, 2.172, 25.971], [3.117, 4.16, 25.971], [1.396, 6.148, 25.971], [5.413, 5.154, 25.971], [3.691, 7.142, 25.971], [1.97, 9.13, 25.971], [5.987, 8.136, 25.971], [4.265, 10.123, 25.971]]}, "structure_relaxed_by_DFT": {"cell_angstrom": [[6.312, 0.0, 0.0], [0.0, 10.933, 0.0], [0.0, 0.0, 31.471]], "elements": ["Ti", "Ti", "Ti", "Ti", "Ti", "Ti", "Ti", "Ti", "C", "C", "C", "C", "C", "C", "C", "C", "Ti", "Ti", "Ti", "Ti", "Ti", "Ti", "Ti", "Ti", "Sn", "Sn", "Sn", "Sn", "Sn", "Sn", "Sn", "Sn", "Ti", "Ti", "Ti", "Ti", "Ti", "Ti", "Ti", "Ti", "C", "C", "C", "C", "C", "C", "C", "C", "Ti", "Ti", "Ti", "Ti", "Ti", "Ti", "Ti", "Ti", "Sn", "Sn", "Sn", "Sn", "Sn", "Sn", "Sn", "Sn", "V", "V", "V", "V", "V", "V", "V", "V", "V", "V", "V", "V", "V", "V", "V", "V", "V", "V", "V", "V", "V", "V", "V", "V", "V", "V", "V", "V", "V", "V", "V", "V", "V", "V", "V", "V", "V", "V", "V", "V", "V", "V", "V", "V"], "positions_angstrom": [[0.052, 3.632, 17.099], [1.57, 6.343, 17.089], [0.015, 9.082, 17.103], [1.596, 0.921, 17.108], [3.156, 3.686, 17.094], [4.746, 6.371, 17.081], [3.146, 9.136, 17.091], [4.762, 0.959, 17.09], [0.008, 5.458, 15.923], [1.586, 8.187, 15.966], [0.011, -0.001, 15.96], [1.604, 2.732, 15.928], [3.167, 5.48, 15.941], [4.728, 8.208, 15.962], [3.171, 0.019, 15.954], [4.75, 2.759, 15.955], [1.588, 4.557, 14.837], [3.161, 7.298, 14.848], [1.585, 10.027, 14.862], [3.174, 1.83, 14.847], [4.748, 4.555, 14.842], [0.006, 7.295, 14.853], [4.749, 10.03, 14.862], [0.016, 1.822, 14.851], [0.006, 3.64, 12.524], [1.58, 6.382, 12.524], [0.005, 9.114, 12.531], [1.584, 0.912, 12.528], [3.162, 3.645, 12.521], [4.738, 6.381, 12.527], [3.161, 9.119, 12.53], [4.742, 0.914, 12.528], [1.578, 4.556, 10.214], [3.156, 7.289, 10.214], [1.578, 10.022, 10.214], [3.156, 1.822, 10.214], [4.734, 4.556, 10.214], [0.0, 7.289, 10.214], [4.734, 10.022, 10.214], [0.0, 1.822, 10.214], [6.312, 5.467, 9.098], [1.578, 8.2, 9.098], [6.312, 0.0, 9.098], [1.578, 2.733, 9.098], [3.156, 5.467, 9.098], [4.734, 8.2, 9.098], [3.156, 0.0, 9.098], [4.734, 2.733, 9.098], [0.0, 3.644, 7.999], [1.578, 6.378, 7.999], [0.0, 9.111, 7.999], [1.578, 0.911, 7.999], [3.156, 3.644, 7.999], [4.734, 6.378, 7.999], [3.156, 9.111, 7.999], [4.734, 0.911, 7.999], [1.583, 4.552, 5.5], [3.161, 7.286, 5.5], [1.583, 10.019, 5.5], [3.161, 1.819, 5.5], [4.739, 4.552, 5.5], [0.005, 7.286, 5.5], [4.739, 10.019, 5.5], [0.005, 1.819, 5.5], [0.326, 1.732, 19.48], [2.663, 2.555, 19.517], [1.107, 4.657, 19.49], [4.965, 3.674, 19.494], [3.438, 5.636, 19.465], [1.795, 7.739, 19.485], [5.87, 6.647, 19.519], [4.172, 8.54, 19.528], [2.239, 10.541, 19.525], [6.31, 9.783, 19.604], [4.404, 0.602, 19.626], [0.228, 0.178, 21.601], [2.494, 1.204, 21.604], [0.755, 3.204, 21.606], [4.794, 2.177, 21.627], [3.095, 4.151, 21.599], [1.4, 6.14, 21.595], [5.398, 5.153, 21.617], [3.728, 7.097, 21.608], [1.991, 9.086, 21.602], [5.998, 8.132, 21.628], [4.255, 10.118, 21.621], [0.524, 1.673, 23.711], [2.819, 2.667, 23.711], [1.098, 4.655, 23.711], [5.115, 3.661, 23.711], [3.393, 5.648, 23.711], [1.672, 7.636, 23.711], [5.689, 6.642, 23.711], [3.967, 8.63, 23.711], [2.246, 10.618, 23.711], [6.262, 9.624, 23.711], [4.541, 0.679, 23.711], [0.237, 0.182, 25.815], [2.533, 1.176, 25.815], [0.811, 3.164, 25.815], [4.828, 2.17, 25.815], [3.106, 4.158, 25.815], [1.385, 6.145, 25.815], [5.402, 5.152, 25.815], [3.68, 7.139, 25.815], [1.959, 9.127, 25.815], [5.976, 8.133, 25.815], [4.254, 10.121, 25.815]]}, "notes_on_the_results": {"warnings": ["The ceramic itself would cleave for less than the work of adhesion, at 4.43 J/m²."]}, "run_times": ["search of a film's placings with PET-MAD (108 atoms): 45 s on 16 vCPUs (AMD EPYC).", "r²SCAN+rVV10 relaxation of a slab, 5 runs (44 to 108 atoms): 41 to 1,325 s each on 16 vCPUs (AMD EPYC, Intel Xeon)."]}